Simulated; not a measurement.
{"formula": "ScMnIn5", "space_group": "P4/mmm", "property": "relaxed structure and formation energy", "method": {"name": "r²SCAN", "program": "dft", "known_error": "On magnetic metals in our tests, it missed measured formation enthalpies by 0.08 eV per atom and volumes by 2% on average. Its competing phases and elements may have used any of our builds. Put on one zero, their energies agreed within 0.13 meV per atom in nine of ten, but about one magnetic run in fifty ended in another state."}, "notes": ["A learned potential took the relaxation's first steps, and DFT finished it. No distortion of lower symmetry was looked for, except any that an order of spins or orbitals brings, so the crystal may be unstable against one.", "The hull is built from a list of measured and predicted phases of these elements, in the same method. Most of those were relaxed by a learned potential and then loosely by DFT, which in a few left the potential's cell as it was.", "In our tests the cohesive energies of 22 transition metals missed by 0.4 eV per atom on average, and a compound carries its elements' errors in proportion.", "The states at the Fermi level are averaged over about 0.1 eV.", "A label such as In1 counts that element's sites, in the structure's order.", "Our list of phases has no other structure of this formula, so none was compared.", "r²SCAN can give a metal moments that are too large, or that the real one lacks, and can choose the wrong order."], "values": {"formation_energy_eV_per_atom": -0.242, "energy_above_hull_meV_per_atom": 5, "cohesive_energy_eV_per_atom": 2.99, "band_gap_eV": 0.0, "states_at_fermi_level_per_eV_per_atom": 0.41, "unenhanced_sommerfeld_coefficient_mJ_per_K2_per_mol_of_atoms": 0.97, "density_g_per_cm3": 7.07, "volume_Å3_per_atom": 22.62, "magnetic_order": "antiferromagnetic", "kind_of_order_is_decided_in_this_method": true, "net_moment_μB_per_formula_unit": 0.0, "dimensions_of_bonding": 3, "is_polar": false, "nearest_neighbours_Å": {"Mn–In": 2.78, "In–In": 3.07, "Sc–In": 3.16}, "neighbours": {"Sc": "12 In (8 at 3.16 and 4 at 3.28 Å)", "Mn": "8 In at 2.78 Å [cube]", "In1": "8 In at 3.16 Å and 4 Sc at 3.28 Å [cuboctahedron]", "In2": "2 Mn at 2.78 Å (113° apart), 7 In (1 at 3.07, 2 at 3.16 and 4 at 3.28 Å) and 2 Sc at 3.16 Å"}, "shortest_distances_of_other_pairs_Å": {"Sc–Mn": 3.68}, "lowest_mixture_of_other_formulas": [{"formula": "Mn2In3", "space_group": "P-3m1", "share_of_atoms": 0.357, "formation_energy_eV_per_atom": -0.052, "structure_is_by_analogy": true}, {"formula": "ScIn4", "space_group": "Im-3m", "share_of_atoms": 0.357, "formation_energy_eV_per_atom": -0.324, "structure_is_from": "our own calculations"}, {"formula": "ScIn3", "space_group": "Pm-3m", "share_of_atoms": 0.286, "formation_energy_eV_per_atom": -0.396, "structure_is_from": "the Materials Project"}], "energy_above_that_mixture_meV_per_atom": 5}, "structure": {"cell": {"a": 4.637, "c": 7.362}, "sites": [["Sc", "1a", 0, 0, 0], ["Mn", "1b", 0, 0, 0.5], ["In", "1c", 0.5, 0.5, 0], ["In", "4i", 0, 0.5, 0.2918]], "relaxed_in": "r²SCAN", "before_relaxation": {"source": "a calculated one from the Alexandria database", "space_group": "P4/mmm", "cell": {"a": 4.617, "c": 7.445}, "sites": [["Sc", "1a", 0, 0, 0], ["Mn", "1b", 0, 0, 0.5], ["In", "1c", 0.5, 0.5, 0], ["In", "4i", 0, 0.5, 0.2923]]}}, "notes_on_the_results": {"notes": ["The formation energy is relative to hcp Sc (ferromagnetic in r²SCAN, unlike the real metal; the moments lower that metal by about 40 meV per Sc atom), antiferromagnetic δ-Mn (lower in r²SCAN than its usual form) and tetragonal In."]}, "run_times": {"relaxation_and_ground_state": ["r²SCAN single point, 8 runs (spin-polarised): from 9 s (7 atoms, 64 k-points) to 31 s (14 atoms, 144 k-points, light settings) on 4 vCPUs (Intel Xeon), summing to 2.7 min.", "r²SCAN single point, 3 runs (14 atoms, spin-polarised): from 6 s (144 k-points, light settings) to 13 s (150 k-points, light settings) on 16 vCPUs (AMD EPYC), summing to 27 s.", "r²SCAN relaxation, 2 runs (spin-polarised, 5 steps): 9 s (14 atoms, 128 k-points) and 11 s (7 atoms, 256 k-points) on 16 vCPUs.", "r²SCAN single point with band energies (14 atoms, 288 k-points, bands at 85 k-points, spin-polarised): 12 s on 16 vCPUs (AMD EPYC).", "Together these used 26 vCPU-minutes."]}}